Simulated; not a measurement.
{"film": "MoSi2", "face": "tetragonal MoSi₂(112)", "precursor": "MoOCl4", "co_reactants": ["SiH2I2"], "about": "A calculated cycle of thermal atomic layer deposition (ALD), in growth on one face of the film itself, so it says nothing of nucleation on another material. Its values are calculated, and use a measurement only where they say so. The precursor and the process may never have been tried, and volatility wasn't calculated. * marks an adsorbed species, (g) a gas and (s) a solid. Formulas show which atoms are joined, and no multiple bonds.", "caveat": "In rev-vdW-DF2's tests of this slab with Cl, CO and an adatom, a finer k-mesh than the energies' moved an energy of adsorption by up to 0.02 eV (1.8%), a wider cell (where the site was the same) by 0.03 eV (2.3%), and more held layers by 0.09 eV (7.4%), where the percentages are of those energies' mean size. Its outer atoms shift off their symmetric places, in patterns that lie within 0.02 eV a cell of one another. The film is taken to be this form of the crystal, though it may grow in another, or be amorphous.", "series": ["Thermal ALD on tetragonal MoSi₂(112) with SiH2I2, in which the metal's precursor changes", "Thermal ALD on tetragonal MoSi₂(112) from MoOCl4, in which the co-reactant changes", "Thermal ALD from MoOCl4 and SiH2I2, in which the film or its face changes"], "conditions": "MoOCl4 at 10 Pa for 2 s, then SiH2I2 at 100 Pa for 10 s, each followed by 5 s in vacuum.", "method": {"slab": "The slab was cut from the crystal at rev-vdW-DF2's lattice (a = 3.215, c = 7.867 Å), and is 8.3 Å thick, with its lowest 57% of atoms held and Si outermost. In rev-vdW-DF2 it had the lowest surface energy of 19 endings of 9 low-index faces that aren't polar, each in its smallest cell, at chemical potentials midway between those of the film's equilibria with its two neighbouring solids.", "dft": "Plane-wave PAW DFT in our DFT code. Each adsorbed fragment and each step was calculated alone on a slab about 11 to 14 Å wide. Learned potentials proposed poses and paths, and rev-vdW-DF2 gave the structures and the adsorbates' harmonic vibrations. r²SCAN+rVV10, optB88-vdW and RPBE are single points on those. optB88-vdW is close kin to rev-vdW-DF2, so their agreement shows little. RPBE has no dispersion, and can leave a molecule unbound on those structures, which acts as a false barrier to its landing, so its kinetics means little for bulky precursors.", "network": "The steps were listed by rule: the loss of each ligand, the scissions of small fragments, chosen transfers of H and of ligands, and the ways to volatile products. A step outside that list may be faster. A metal complex or silane that any of our cycles doses is taken only in the pose in which it lands, even where a step makes it on the face. Some have a form that is lower by 0.2 to about 2 eV, so such a step can be far too slow.", "rates": "Harmonic transition-state theory, on the adsorbates' own modes less a saddle's lowest, with those under 50 cm⁻¹ raised to that, and ideal gases with their full entropy. There's no tunnelling, and equivalent paths count once. Diffusion and a molecule's landing in its adsorbed state are assumed to have no barrier. An atom joins or leaves a solid, with no barrier, as a bare adatom. On a flat face a lone one usually lies well above the solid, so the last ligand may leave more easily at a real step or island. A metal atom can also do so with one of the face's O, as at a kink, and in a further run with one halogen. Either can give etching, which may or may not be real. Where DFT's layers of a compound film's own elements, or of Al or Zn, gather into islands, atoms also pass straight between those and the solids, which can speed etching as well as growth, though a step's values are a lone adatom's. Other atoms first have to leave theirs.", "simulation": "Our own mean-field rate equations, with 15 sites a nm² and nothing fitted to measurements, ran from the clean face for up to 100 cycles. Residues can go on building up for thousands, so even a growth that isn't marked as still changing may later fall, or stop. By-products never return, one with a metal, Si or B but no C or H leaves no faster than its vapour pressure in that functional allows (where it isn't also a reactant, and the calculated solids and 100 Pa of O2 can make it up; RPBE's is often many powers of ten above the others', and can give false etching), and the face keeps its structure. In a cycle, residues stay on top and block the face, and a solid that their chemical potentials favour is only noted. The precursor was also run by itself, on the steps that all its cycles on this face share, and once more with its metal's carbides, nitrides, oxides and phosphides free to grow and one atomic layer of the film within reach. Any carbon of its own can also become graphite, with no barrier, in a third such run, and in no other. In those three its own O, and its N except on a nitride, are crowded as its other fragments are. No other solid has a surface of its own, so the model can miss the growth of an oxide that ends a real window. The cycles ended sooner only where they repeated exactly, or were very slow to integrate. Any others are marked as still changing if their deposit varied by over 5% plus 0.005 atoms a nm² in the last 30, unless they swing. A swing's mean can depend on the time steps. The metal and each calculated compound of the film's two elements can grow, with no barrier to nucleation or to mixing, though a bare metal atom reaches a compound only through its pure solid, and one atomic layer of the earlier film can react in each cycle, or in the whole of a reactant's run by itself. Many windows rest on that depth. Si or B that nothing takes up stays adsorbed, so its dose limits itself by assumption. Bare foreign adatoms that are under 1e-20 a site name no solid, unless the face also holds islands of them, or bare carbon chains. A gas whose solids weren't calculated is assumed to have another halide's vapour pressure: MoOI4 takes MoOBr4's. In rev-vdW-DF2 at 300 °C, 37 pairs of one metal's like chlorides, bromides and iodides, of which at least one was under 100 Pa, differed by a mean 0.8 powers of ten (6% of the free energy of vaporisation), and Mo's and Rh's fluorides by up to 4.", "crowding": "A fragment's binding weakens as in DFT's layers of it, or of one with the same two or more atoms other than H, and steeply beyond the densest, which a small cell can make too sharp for a large ligand. Any other, and NH3, is raised by the layer's spreading pressure times its van der Waals footprint, and if it's volatile by at most its binding. Any attraction in DFT's layers is left out, unless single atoms gather into islands. A gas with a calculated vapour pressure counts as volatile above 1e-4 Pa, a sharp switch that can itself start or stop the growth. Only this cycle's own layers lend their curves, so another cycle on this face may crowd the same fragment differently. A molecule that may lie on top of the layer takes almost no room, so one that evaporates slowly can pile up past a layer. A metal complex's saddle is raised as its reactants are, and any other by the mean of its two sides. There are no hydrogen bonds between unlike species, so NH3 and H2O are hindered too much. In 5678 of our rev-vdW-DF2 calculations of a fragment or a saddle in a layer of another, made after this rule was chosen, the mean rise was 0.52 eV, and 0.80 eV by this rule, whose mean error was 0.50 eV (77% of the rises' mean size). 40% of those layers were of O, CO, Cl or F, and 75% on pure metals. A full layer can jam, since a step's products need their whole size in it, which can give a false lack of growth. Growth can be very sensitive to those sizes: making one residue 7% smaller cut one cycle's a hundredfold, and giving fragments that differ only in H their own sizes, in place of one, moved some onsets by over 200 K, in several functionals alike. The model also assumes that H crowds only H, that bare metal atoms crowd only each other, that a co-reactant's own O, N, halogen, Si, B, Al or Zn species crowd only each other (but for O beside a halide or oxide precursor), and that all the rest crowd each other. In DFT's layers those groups do crowd each other. The assumption stands in for a real layer's defects and for reactions on top of it, so the groups' amounts can add up to more than a real face holds. One further run has a single group."}, "checks_against_measurements": ["This model missed our pass mark against published processes (70% of each outcome right, and temperatures within 50 K, better than guessing their median and 75% in order). So did an earlier version, whose cases guided its changes. It ran at its own doses, on flat faces, and is fitted to no case, but wasn't built blind to any. Growth counted, self-limited or not, at any temperature that the paper tried, unless one foreign solid stayed favoured. The figures are rev-vdW-DF2's. Its new cases are too few for a pass. Of 6 processes that grew the metal, it grew it in 3, but all of those are just old cases with one more dose. In 6 that grew an oxide or a nitride, it grew no metal, but nothing else either. For 7 precursors, its temperatures of decomposition were a mean 219 K from the published ones (42% of the absolute temperature; +162 K with its sign), or 120 K (23%; +40 K) if their carbon can become graphite, against 85 K for guessing their median. Many of the published ones are only upper bounds, and one is disputed. On the old cases, which are no test of the changes, it grew the metal in 19 of the 24 that did (RPBE in 4, and rev-vdW-DF2 in 2 if every adsorbate crowds every other), and wrongly in 3 of the 11 that didn't. It was off by 78 K (16%; +58 K) in 18 lowest reported temperatures of growth, against 47 K for guessing, and by 267 K (50%; +255 K) in 8 of decomposition, or 126 K (24%; +37 K) with graphite, against 86 K. Temperatures outside 50 to 650 °C count as those ends, and without graphite 9 of the 15 precursors didn't decompose below 650 °C. Most of the processes that grew the metal burn the ligands of Ru, Rh or Ir, and none confirms the model's growth from a chloride, or of a silicide or an aluminide.", "Against the tabulated enthalpies of 26 whole reactions of 12 precursors (halides, carbonyls and RuO₄), for each molecule of precursor, the mean absolute error was 1.57 eV (47% of the mean size) in rev-vdW-DF2, 1.59 (47%) in r²SCAN+rVV10, 1.94 (57%) in optB88-vdW and 1.76 (52%) in RPBE. Every one was too far uphill in every method, so the methods' spread doesn't show this error. VASP repeated three of them in all but RPBE, and was a further 0.05 to 0.36 eV uphill (2% to 13% of the error). In rev-vdW-DF2, 93 differences between them of over 0.3 eV (5.1 on average) were 15% off, and 95% had the right sign. So rev-vdW-DF2 missed our pass mark (0.5 eV and 15%). For 3 that burn two precursors' ligands, the mean absolute error was 5.53 eV (8.9% of the mean size) in rev-vdW-DF2, 4.46 (7.1%) in r²SCAN+rVV10, 5.67 (9.1%) in optB88-vdW and 4.88 (7.8%) in RPBE. So rev-vdW-DF2 missed our pass mark (the same).", "Against 15 barriers of small molecules on Ru, Rh, Ir and NiAl, derived from measurements (three are those of functionals that match molecular beams, one of them RPBE), the mean absolute error was 0.41 eV (46% of the mean size) in rev-vdW-DF2, 0.50 (55%) in r²SCAN+rVV10, 0.35 (39%) in optB88-vdW and 0.16 (18%) in RPBE. On average rev-vdW-DF2 put the 7 from the gas 0.56 eV (77%) too low, the 5 splittings on the surface 0.29 eV (31%) too low and the 3 recombinations 0.28 eV (22%) too high. In rev-vdW-DF2, 29 differences between them of over 0.2 eV (0.87 on average) were 58% off, and 86% had the right sign. So rev-vdW-DF2 missed our pass mark (0.2 eV and 25%, with differences under 50% off and 85% right in sign). RPBE met it. Trends between faces are barely tested. No measured case had a halogen, a precursor or a large ligand, or was on Mo or a silicide.", "Against 9 binding energies of H, O and small molecules on Ru, Rh and Ir, derived from measurements, the mean absolute error was 0.33 eV (29% of the mean size) in rev-vdW-DF2, 0.49 (43%) in r²SCAN+rVV10, 0.33 (29%) in optB88-vdW and 0.29 (25%) in RPBE. In rev-vdW-DF2, all of them were too strong. RPBE's error is mostly that of NH₃ and two alkanes, which it binds too weakly or not at all. In rev-vdW-DF2, 7 differences between them of over 0.2 eV (0.61 on average) were 25% off, and 100% had the right sign. So rev-vdW-DF2 missed our pass mark (0.2 eV and 25%, with differences under 50% off and 85% right in sign). Trends between faces are barely tested. No measured case had a halogen, a precursor or a large ligand, or was on Mo or a compound."], "this_network": {"fragments": 76, "steps": {"with a saddle": 109, "with no saddle on their lowest proposed path": 7, "with an estimated top": 5, "dropped, since a fragment of theirs falls apart by itself": 1}, "layers": 10}, "how_steps_are_given": "Each functional's list is the reaction energy and the barrier (electronic, in eV), and log10 of the rate constant per second at 200, 300 and 400 °C. All are for the bare face, and count from reactants that lie apart, so crowding changes them. A rate is the constant times each reactant's coverage, and a landing's is for one site at its dose's pressure. The bonds and the prefactor are rev-vdW-DF2's, and the prefactor goes with the electronic barrier at 300 °C. The lists of fastest steps rank only scissions, chosen transfers and desorption, and not additions or most other reverse steps, which may be faster.", "cycle": {"simulation": "rev-vdW-DF2's at 325 °C", "outcome": "self-limited growth, with solid SiO2 favoured", "its last cycle's balance for each Mo atom, to two figures, without traces but with side reactions, which an endless supply of gas can make huge": "2.4 SiH2I2(g) → MoSi2(s) + 0.091 SiI2(g) + 1.1 H2(g) + 1.5 I2(g) + 2.5 HI(g) + 0.061 I(g)", "route": "A closed route for one unit of film, which doesn't run at any useful rate. It's pieced together from the commonest steps in any of that simulation's cycles, with a preference for taking up a co-reactant and for ordinary by-products.", "net": {"reaction": "MoOCl4(g) + 7/2 SiH2I2(g) → MoSi2(s) + 5/6 SiCl4(g) + 2/3 SiClI3(g) + H2O(g) + 5 HI(g)", "electronic energy, and free energy at 200, 300 and 400 °C with each gas at 1 bar, in eV": {"rev-vdW-DF2": [-0.81, -2.37, -2.69, -3.0], "r²SCAN+rVV10": [-0.91, -2.48, -2.79, -3.1], "optB88-vdW": [-0.04, -1.61, -1.92, -2.23], "RPBE": [-0.32, -1.88, -2.19, -2.51]}, "agreement": "The functionals agree on the sign at 300 °C, where they differ by up to 0.87 eV, or 36% of its mean size.", "by_other_methods": {"about": "Enthalpy at 298 K, partly from measurement. The gases and the solid's free atoms are in each method, in Gaussians, with rev-vdW-DF2's vibrations. The atoms condense by their elements' measured enthalpies of sublimation (CRC Handbook, 2000), and a compound forms from its elements in rev-vdW-DF2. It has no spin–orbit coupling, whose lowering of a heavy atom would put deposition further downhill. No rate or simulation uses it. Against the tabulated enthalpies of 12 reductions of gaseous halides and oxides by H₂, the mean absolute error was 0.46 eV (20% of the mean size) in ωB97M-V, 0.55 (23%) in ωB97M(2) and 0.35 (15%) in CCSD(T). So ωB97M-V missed our pass mark (0.5 eV and 15%). On the 26 reactions by which the slabs' methods were checked, the mean absolute error was 0.72 eV (21% of the mean size) in ωB97M-V, 0.85 (25%) in ωB97M(2) and 0.32 (9.4%) in CCSD(T). On the 3 that burn ligands, the mean absolute error was 1.68 eV (2.7% of the mean size) in ωB97M-V, 1.68 (2.7%) in ωB97M(2) and 0.32 (2.1%) in CCSD(T) (on the 1 that gave a value). No scored case had Rh or Ir.", "enthalpy_at_25_°C_eV": {"CCSD(T)": -2.77, "ωB97M-V": -2.98, "ωB97M(2)": -2.04}}}, "doses": [{"dose": "MoOCl4", "sum": "1.183 MoSi2(s) + MoOCl4(g) → 0.4365 Mo5Si3(s) + 5/6 SiCl4(g) + 2/9 SiCl3* + O*", "steps": [{"step": "MoOCl4(g) → MoOCl4*", "rev-vdW-DF2": [-2.91, 0.0, 3.7, 3.7, 3.6], "r²SCAN+rVV10": [-3.27, 0.0, 3.7, 3.7, 3.6], "optB88-vdW": [-2.97, 0.0, 3.7, 3.7, 3.6], "RPBE": [-1.55, 0.0, 3.7, 3.7, 3.6]}, {"step": "MoOCl4* → MoOCl3* + Cl*, with no saddle by assumption", "note": "Many starts of MoOCl4* fell apart as they relaxed on the learned potential PET-MAD, so the simulation lets it split and rejoin with no saddle, beside any path that has one. DFT didn't test that."}, {"step": "MoOCl3* → MoOCl2* + Cl*", "rev-vdW-DF2": [-0.94, 0.04, 12.1, 12.2, 12.2], "r²SCAN+rVV10": [-1.12, 0.03, 12.3, 12.3, 12.3], "optB88-vdW": [-0.94, 0.01, 12.4, 12.4, 12.4], "RPBE": [-1.19, 0.0, 12.7, 12.7, 12.6], "bonds_at_the_saddle": "Mo–Cl 3.07 Å", "log10_prefactor": 12.5}, {"step": "MoOCl2* → MoCl2* + O*", "rev-vdW-DF2": [-0.62, 0.26, 9.9, 10.4, 10.7], "r²SCAN+rVV10": [-0.61, 0.33, 9.1, 9.7, 10.1], "optB88-vdW": [-0.62, 0.28, 9.7, 10.2, 10.6], "RPBE": [-0.72, 0.26, 9.9, 10.3, 10.7], "bonds_at_the_saddle": "Mo–O 2.26 Å", "log10_prefactor": 12.7}, {"step": "MoCl2* → MoCl* + Cl*", "rev-vdW-DF2": [-0.19, 0.7, 5.4, 6.7, 7.7], "r²SCAN+rVV10": [-0.13, 0.85, 3.9, 5.4, 6.5], "optB88-vdW": [-0.24, 0.68, 5.7, 6.9, 7.8], "RPBE": [-0.37, 0.71, 5.4, 6.7, 7.6], "bonds_at_the_saddle": "Mo–Cl 2.90 Å", "log10_prefactor": 12.9}, {"step": "MoCl* → Mo* + Cl*", "rev-vdW-DF2": [0.62, 1.07, 1.0, 2.9, 4.3], "r²SCAN+rVV10": [0.63, 1.17, -0.2, 2.0, 3.5], "optB88-vdW": [0.62, 1.07, 1.0, 2.9, 4.3], "RPBE": [0.61, 1.15, 0.1, 2.2, 3.7], "bonds_at_the_saddle": "Mo–Cl 2.97 Å", "log10_prefactor": 12.3}, {"step": "Mo* → Mo(s)"}, {"step": "5/7 MoSi2(s) → 1/7 Mo5Si3(s) + Si*", "times": "1.656"}, {"step": "5/3 Mo(s) + Si* → 1/3 Mo5Si3(s)", "times": "3/5"}, {"step": "Cl* + Si* → SiCl*", "times": "19/18", "rev-vdW-DF2": [0.59, 0.89, 3.0, 4.7, 5.8], "r²SCAN+rVV10": [0.56, 1.07, 1.0, 3.0, 4.4], "optB88-vdW": [0.61, 0.84, 3.6, 5.1, 6.2], "RPBE": [0.62, 0.97, 2.2, 4.0, 5.2], "bonds_at_the_saddle": "Si–Cl 2.22 Å", "log10_prefactor": 12.5}, {"step": "SiCl* + Cl* → SiCl2*", "times": "19/18", "rev-vdW-DF2": [0.26, 0.56, 6.3, 7.3, 8.1], "r²SCAN+rVV10": [0.31, 0.68, 5.0, 6.3, 7.1], "optB88-vdW": [0.18, 0.5, 6.9, 7.8, 8.5], "RPBE": [0.37, 0.69, 4.9, 6.2, 7.1], "bonds_at_the_saddle": "Cl–Si 2.32 Å", "log10_prefactor": 12.2}, {"step": "SiCl2* + Cl* → SiCl3*", "times": "19/18", "rev-vdW-DF2": [0.32, 0.55, 6.5, 7.5, 8.3], "r²SCAN+rVV10": [0.35, 0.65, 5.4, 6.6, 7.5], "optB88-vdW": [0.26, 0.6, 6.0, 7.1, 7.9], "RPBE": [0.12, 0.74, 4.6, 5.9, 6.9], "bonds_at_the_saddle": "Cl–Si 2.62 Å", "log10_prefactor": 12.4}, {"step": "SiCl3* + Cl* → SiCl4*", "times": "5/6", "rev-vdW-DF2": [1.45, -11.5, -7.3, -4.4], "r²SCAN+rVV10": [1.54, 2.5, -13.9, -9.3, -6.1], "optB88-vdW": [1.46, 2.33, -12.2, -7.9, -4.8], "RPBE": [1.36, 2.49, -13.9, -9.3, -6.0], "bonds_at_the_saddle": "Si–Cl 2.16 Å", "log10_prefactor": 12.6}, {"step": "SiCl4* → SiCl4(g)", "times": "5/6", "rev-vdW-DF2": [0.41, 0.41, 12.0, 12.5, 12.9], "r²SCAN+rVV10": [0.42, 0.42, 11.8, 12.4, 12.8], "optB88-vdW": [0.52, 0.52, 10.8, 11.6, 12.1], "RPBE": [-0.23, 0.0, 13.0, 13.1, 13.1], "log10_prefactor": 16.1}]}, {"dose": "SiH2I2", "sum": "0.4365 Mo5Si3(s) + 2/9 SiCl3* + 7/2 SiH2I2(g) + O* → 2.183 MoSi2(s) + 2/3 SiClI3(g) + H2O(g) + 5 HI(g)", "steps": [{"step": "SiCl3* → SiCl2* + Cl*", "times": "2/9", "rev-vdW-DF2": [-0.32, 0.23, 10.1, 10.5, 10.8], "r²SCAN+rVV10": [-0.35, 0.3, 9.3, 9.8, 10.2], "optB88-vdW": [-0.26, 0.34, 8.8, 9.5, 9.9], "RPBE": [-0.12, 0.61, 6.0, 7.1, 7.9], "bonds_at_the_saddle": "Cl–Si 2.62 Å", "log10_prefactor": 12.5}, {"step": "SiH2I2(g) → SiH2I2*", "times": "7/2", "rev-vdW-DF2": [-0.64, 0.0, 4.7, 4.6, 4.6], "r²SCAN+rVV10": [-0.65, 0.0, 4.7, 4.6, 4.6], "optB88-vdW": [-0.71, 0.0, 4.7, 4.6, 4.6], "RPBE": [0.17, 0.17, -1.6, -1.0, -0.6]}, {"step": "SiCl2* → SiCl* + Cl*", "times": "2/9", "rev-vdW-DF2": [-0.26, 0.29, 9.4, 10.0, 10.4], "r²SCAN+rVV10": [-0.31, 0.37, 8.6, 9.3, 9.8], "optB88-vdW": [-0.18, 0.32, 9.1, 9.7, 10.1], "RPBE": [-0.37, 0.32, 9.2, 9.8, 10.2], "bonds_at_the_saddle": "Cl–Si 2.32 Å", "log10_prefactor": 12.6}, {"step": "SiH2I2* → SiHI2* + H*", "times": "7/2", "rev-vdW-DF2": [-1.22, 0.23, 10.7, 11.0, 11.2], "r²SCAN+rVV10": [-1.36, 0.29, 10.0, 10.4, 10.7], "optB88-vdW": [-1.23, 0.26, 10.3, 10.7, 11.0], "RPBE": [-1.18, 0.32, 9.7, 10.2, 10.5], "bonds_at_the_saddle": "Si–H 1.58 Å", "log10_prefactor": 13.0}, {"step": "SiHI2* → SiHI* + I*", "times": "7/2", "rev-vdW-DF2": [-0.49, 0.01, 12.3, 12.3, 12.3], "r²SCAN+rVV10": [-0.57, 0.09, 11.4, 11.5, 11.7], "optB88-vdW": [-0.42, 0.15, 10.8, 11.0, 11.2], "RPBE": [0.17, 10.5, 10.8, 11.0], "bonds_at_the_saddle": "Si–I 2.75 Å", "log10_prefactor": 12.3}, {"step": "SiHI* → SiI* + H*", "times": "4/9", "rev-vdW-DF2": [-0.18, 0.56, 7.3, 8.3, 9.0], "r²SCAN+rVV10": [-0.2, 0.64, 6.5, 7.6, 8.4], "optB88-vdW": [-0.1, 0.61, 6.8, 7.9, 8.6], "RPBE": [-0.25, 0.59, 7.0, 8.1, 8.8], "bonds_at_the_saddle": "Si–H 2.00 Å", "log10_prefactor": 13.3}, {"step": "SiHI* → SiH* + I*", "times": "55/18", "rev-vdW-DF2": [-0.33, 0.13, 11.6, 11.8, 12.0], "r²SCAN+rVV10": [-0.4, 0.18, 11.0, 11.3, 11.6], "optB88-vdW": [-0.25, 0.2, 10.8, 11.2, 11.4], "RPBE": [-0.38, 0.17, 11.2, 11.5, 11.7], "bonds_at_the_saddle": "Si–I 2.96 Å", "log10_prefactor": 12.9}, {"step": "SiCl* + I* → SiClI*", "times": "2/9", "rev-vdW-DF2": [0.27, 0.33, 8.5, 9.1, 9.6], "r²SCAN+rVV10": [0.33, 0.44, 7.4, 8.2, 8.8], "optB88-vdW": [0.19, 0.28, 9.1, 9.6, 10.0], "RPBE": [0.4, 0.48, 6.9, 7.8, 8.5], "bonds_at_the_saddle": "Si–I 2.63 Å", "log10_prefactor": 12.1}, {"step": "SiI* + Cl* → SiClI*", "times": "4/9", "rev-vdW-DF2": [0.31, 0.59, 6.0, 7.1, 7.8], "r²SCAN+rVV10": [0.36, 0.73, 4.5, 5.9, 6.8], "optB88-vdW": [0.23, 6.5, 7.5, 8.2], "RPBE": [0.74, 4.4, 5.8, 6.7], "bonds_at_the_saddle": "Cl–Si 2.31 Å", "log10_prefactor": 12.2}, {"step": "SiClI* + I* → SiClI2*", "times": "2/3", "rev-vdW-DF2": [0.41, 0.44, 7.5, 8.3, 8.9], "r²SCAN+rVV10": [0.53, 0.57, 6.2, 7.3, 8.0], "optB88-vdW": [0.48, 0.5, 6.9, 7.9, 8.5], "RPBE": [0.59, 0.63, 5.6, 6.7, 7.6], "bonds_at_the_saddle": "Si–I 2.75 Å", "log10_prefactor": 12.3}, {"step": "SiClI2* + I* → SiClI3*", "times": "2/3", "note": "In DFT further bonds parted beyond its top.", "rev-vdW-DF2": [7.8, 8.8, 9.5], "r²SCAN+rVV10": [0.62, 0.79, 5.1, 6.5, 7.6], "optB88-vdW": [0.34, 0.46, 8.7, 9.5, 10.1], "RPBE": [0.41, 0.59, 7.3, 8.3, 9.1], "bonds_at_the_saddle": "Si–I 4.20 Å", "log10_prefactor": 13.5}, {"step": "SiClI3* → SiClI3(g)", "times": "2/3", "rev-vdW-DF2": [-4.0, -0.5, 1.9], "r²SCAN+rVV10": [1.88, 1.88, -3.0, 0.3, 2.6], "optB88-vdW": [2.08, 2.08, -5.1, -1.4, 1.1], "RPBE": [0.68, 0.68, 9.7, 10.8, 11.6], "log10_prefactor": 16.9}, {"step": "SiH* → Si* + H*", "times": "55/18", "rev-vdW-DF2": [-0.4, 0.44, 8.8, 9.6, 10.1], "r²SCAN+rVV10": [-0.34, 0.53, 7.9, 8.8, 9.5], "optB88-vdW": [-0.42, 0.46, 8.6, 9.4, 10.0], "RPBE": [-0.44, 0.44, 8.8, 9.6, 10.1], "bonds_at_the_saddle": "Si–H 1.57 Å", "log10_prefactor": 13.4}, {"step": "1/7 Mo5Si3(s) + Si* → 5/7 MoSi2(s)", "times": "55/18"}, {"step": "H* + I* → HI*", "times": "5", "rev-vdW-DF2": [1.78, 1.83, -5.8, -2.5, -0.2], "r²SCAN+rVV10": [1.99, 2.05, -8.1, -4.5, -1.9], "optB88-vdW": [1.81, 1.89, -6.4, -3.0, -0.6], "RPBE": [1.82, 1.96, -7.2, -3.7, -1.2], "bonds_at_the_saddle": "I–H 1.81 Å", "log10_prefactor": 13.6}, {"step": "HI* → HI(g)", "times": "5", "rev-vdW-DF2": [0.33, 0.33, 11.5, 11.9, 12.2], "r²SCAN+rVV10": [0.34, 0.34, 11.4, 11.8, 12.2], "optB88-vdW": [0.37, 0.37, 11.0, 11.6, 11.9], "RPBE": [-0.06, 0.0, 13.0, 13.1, 13.1], "log10_prefactor": 14.8}, {"step": "H* + O* → OH*", "times": "2", "rev-vdW-DF2": [0.08, 1.56, -2.8, 0.0, 2.0], "r²SCAN+rVV10": [0.05, 1.69, -4.2, -1.1, 1.0], "optB88-vdW": [0.15, 1.65, -3.8, -0.8, 1.3], "RPBE": [-0.15, 1.58, -3.0, -0.2, 1.8], "bonds_at_the_saddle": "O–H 1.29 Å", "log10_prefactor": 13.7}, {"step": "2 OH* → H2O* + O*", "rev-vdW-DF2": [1.35, 1.35, -1.4, 1.2, 3.0], "r²SCAN+rVV10": [1.49, 1.49, -3.0, -0.1, 1.9], "optB88-vdW": [1.36, 1.36, -1.6, 1.0, 2.9], "RPBE": [1.58, 1.58, -3.9, -0.9, 1.3], "bonds_at_the_saddle": "O–H 1.16 Å, H–O 1.31 Å", "log10_prefactor": 13.0}, {"step": "H2O* → H2O(g)", "rev-vdW-DF2": [0.44, 0.44, 11.1, 11.7, 12.1], "r²SCAN+rVV10": [0.56, 0.56, 9.9, 10.7, 11.2], "optB88-vdW": [0.42, 0.42, 11.3, 11.9, 12.3], "RPBE": [0.13, 0.13, 13.0, 13.1, 13.1], "log10_prefactor": 15.6}]}]}, "competing_reactions": {"fastest_steps_of_each_reactant_and_ligand": {"MoOCl4*": [{"step": "MoOCl4* → MoOCl3* + Cl*, with no saddle by assumption", "values": "as above"}, {"step": "MoOCl4* → MoOCl3* + Cl*", "rev-vdW-DF2": [-1.36, 0.19, 10.8, 11.2, 11.4], "r²SCAN+rVV10": [-1.49, 0.17, 11.0, 11.3, 11.5], "optB88-vdW": [-1.27, 0.18, 10.9, 11.2, 11.4], "RPBE": [-1.09, 0.07, 12.1, 12.2, 12.3], "bonds_at_the_saddle": "Mo–Cl 3.25 Å", "log10_prefactor": 12.8}, {"step": "MoOCl4* → MoCl4* + O*", "note": "Its top isn't a converged saddle, but is held where a learned potential's was. In DFT further bonds parted beyond its top.", "rev-vdW-DF2": [-0.35, 0.25, 9.7, 10.2, 10.5], "r²SCAN+rVV10": [-0.48, 0.14, 10.9, 11.1, 11.3], "optB88-vdW": [-0.38, 0.18, 10.5, 10.8, 11.0], "RPBE": [-0.08, 0.64, 5.6, 6.7, 7.6], "log10_prefactor": 12.3}, {"step": "MoOCl4* → MoOCl4(g)", "rev-vdW-DF2": [2.91, 2.91, -13.0, -7.8, -4.2], "r²SCAN+rVV10": [3.27, 3.27, -16.9, -11.0, -6.9], "optB88-vdW": [2.97, 2.97, -13.7, -8.3, -4.6], "RPBE": [1.55, 1.55, 1.5, 4.1, 6.0], "log10_prefactor": 17.8}], "SiH2I2*": [{"step": "SiH2I2* → SiH2I2(g)", "rev-vdW-DF2": [0.64, 0.64, 10.6, 11.6, 12.3], "r²SCAN+rVV10": [0.65, 0.65, 10.5, 11.5, 12.2], "optB88-vdW": [0.71, 0.71, 9.9, 11.0, 11.7], "RPBE": [-0.17, 0.0, 13.0, 13.1, 13.1], "log10_prefactor": 17.2}, {"step": "SiH2I2* → SiHI2* + H*", "values": "as above"}, {"step": "SiH2I2* → SiH2I* + I*", "rev-vdW-DF2": [-1.33, 0.18, 10.6, 10.9, 11.1], "r²SCAN+rVV10": [-1.47, 0.22, 10.2, 10.5, 10.8], "optB88-vdW": [-1.35, 0.23, 10.1, 10.5, 10.7], "RPBE": [-1.36, 0.19, 10.5, 10.8, 11.0], "bonds_at_the_saddle": "Si–I 2.63 Å", "log10_prefactor": 12.5}]}, "the_precursor_alone": {"about": "One dose and purge of the precursor on the clean face at 400 °C, in rev-vdW-DF2's simulation.", "gases_given_off_less_taken_up_per_nm2": {"MoOCl4(g)": -190, "MoOCl3(g)": 180, "Cl2(g)": 65, "MoCl4(g)": 13, "SiCl2(g)": 5.6, "SiCl4(g)": 4.4}, "left_on_each_nm2": {"O*": 8.1, "Cl*": 3.4}, "doubt": "For its gases to leave at 400 °C, the model's crowding has to weaken their binding: Cl2's by at least 2.5 eV. On a real face they may stay, or react in another way.", "one_of_its_routes": "MoOCl4(g) → MoOCl3(g) + 1/2 Cl2(g)", "steps": [{"step": "MoOCl4(g) → MoOCl4*", "values": "as above"}, {"step": "MoOCl4* → MoOCl3* + Cl*, with no saddle by assumption", "values": "as above"}, {"step": "MoOCl3* → MoOCl3(g)", "rev-vdW-DF2": [3.14, 3.14, -13.4, -7.7, -3.8], "r²SCAN+rVV10": [3.37, 3.37, -15.8, -9.7, -5.5], "optB88-vdW": [3.08, 3.08, -12.7, -7.2, -3.3], "RPBE": [1.42, 1.42, 4.9, 7.4, 9.1], "log10_prefactor": 19.9}, {"step": "2 Cl* → Cl2(g)", "times": "1/2", "note": "No minimum was found for Cl2*, whose pieces stand for it.", "rev-vdW-DF2": [4.72, 4.72, -34.5, -25.9, -19.8], "r²SCAN+rVV10": [5.14, 5.14, -38.9, -29.5, -22.9], "optB88-vdW": [4.8, 4.8, -35.3, -26.5, -20.4], "RPBE": [4.32, 4.32, -30.2, -22.3, -16.8], "log10_prefactor": 15.7}]}, "by_thermodynamics": {"about": "Each reactant's most favourable overall reaction by itself or with the film, whatever its rate, among the calculated solids and this network's gases, by rev-vdW-DF2's free energy at 300 °C.", "MoOCl4": {"reaction": "3/2 MoSi2(s) + MoOCl4(g) → 1/2 Mo5Si3(s) + 1/2 SiO2(s) + SiCl4(g)", "electronic energy, and free energy at 200, 300 and 400 °C with each gas at 1 bar, in eV": {"rev-vdW-DF2": [-3.5, -3.35, -3.32, -3.3], "r²SCAN+rVV10": [-3.98, -3.83, -3.8, -3.78], "optB88-vdW": [-3.7, -3.55, -3.52, -3.5], "RPBE": [-3.07, -2.92, -2.89, -2.87]}, "agreement": "The functionals agree on the sign at 300 °C, where they differ by up to 0.91 eV, or 27% of its mean size."}, "SiH2I2": {"reaction": "SiH2I2(g) → 1/2 Si(s) + 1/2 SiI4(g) + H2(g)", "electronic energy, and free energy at 200, 300 and 400 °C with each gas at 1 bar, in eV": {"rev-vdW-DF2": [-0.11, -0.29, -0.32, -0.35], "r²SCAN+rVV10": [-0.06, -0.24, -0.27, -0.3], "optB88-vdW": [-0.1, -0.27, -0.3, -0.34], "RPBE": [0.06, -0.11, -0.14, -0.17]}, "agreement": "The functionals agree on the sign at 300 °C, where they differ by up to 0.18 eV, or 70% of its mean size."}}, "decomposition_in_the_gas": {"method": "Single points in Gaussian bases in our DFT code, on PBE0-D3(BJ) structures, for the single steps that a search with the learned potential OrbMol-v2 found likeliest. Saddles have transition-state theory's rates, and bonds that break without one a ceiling, from rejoining at every collision. The rates are for 10 Pa of the vapour in 100 Pa of N2, and are forward ones alone, so less is lost where the products rejoin. Surfaces, chains and routes of several steps aren't counted, and can be far faster. Against 5 measured rates of silanes' and aluminium alkyls' eliminations at high pressure, the rates were off by a mean factor of 18.1 in ωB97M-V, 19.8 in PBE0-D3(BJ) and 86.0 in r²SCAN-D4. As free-energy barriers, in ωB97M-V, 8 differences between them of over 0.2 eV (0.68 on average) were 29% off, and 100% had the right sign. So ωB97M-V missed our pass mark (tenfold, with differences under 50% off and 85% right in sign). No transition metal's rate was checked, nor the slowing at low pressure. These rates aren't in the simulation.", "MoOCl4": {"fastest_at_400_°C": "MoOCl4 → MoOCl3 + Cl", "log10 of a ceiling on the calculated channels' forward rate per second at 200, 300 and 400 °C": {"ωB97M-V": [-3.8, -0.9, 1.0], "PBE0-D3(BJ)": [-5.6, -2.3, -0.1], "r²SCAN-D4": [-8.2, -4.3, -1.8], "ωB97M(2)": [-5.7, -2.4, -0.2], "CCSD(T)": [-4.7, -1.6, 0.4]}}, "SiH2I2": {"fastest_at_400_°C": "SiH2I2 → SiHI + HI", "log10 of the calculated channels' forward rate per second at 200, 300 and 400 °C": {"ωB97M-V": [-13.2, -8.7, -5.7], "PBE0-D3(BJ)": [-14.2, -9.5, -6.2], "r²SCAN-D4": [-14.1, -9.3, -6.1], "ωB97M(2)": [-13.8, -9.3, -6.1], "CCSD(T)": [-13.5, -9.0, -5.8]}}}}, "simulated_growth": {"about": "Simulated every 25 °C. Growth is the metal's atoms a nm² in the last cycle, and counts from 0.15. It's unlimited, as in chemical vapour deposition, if it's over 30 or if a dose of the precursor by itself still deposits over a quarter as much after 200 to 1,900 s of it, on the shared steps, which lack any traps or routes that this cycle's add. That deposit may then still be changing, by tenfold or more. What one reactant deposits otherwise is named at about that share, and etching is a net loss of the metal. Such rates assume an endless supply of gas. Self-limited growth needn't be saturated, since the cycle may clear the residues that stop a reactant by itself. A window is where growth is self-limited, the metal's share of the deposit is within 9 at.% of the film's, the precursor doesn't go on depositing with its residues, and no foreign solid is named. One is named only if it's favoured at the end of every dose (in unlimited growth, of the precursor's), among the elements and the incomplete set of compounds, nearly all binary, that were calculated. The face also has to hold over one atom a nm² of each of its foreign elements, even if only in whole ligands, so a solid may be favoured within a window too. Of several, the one that gains most for each of its atoms is named, though another may be more stable. Where the cycles swing, and no solid passes that test in all of them, one that passes it in over half of them is named. All four functionals put every checked deposition from a halide, a carbonyl or RuO4 too far uphill, by about half of its enthalpy's mean size, so a lack of growth, or etching, may be false even where they agree.", "doubt": "SiO leaves as fast as its vapour pressure in the model allows at 550 to 650 °C in rev-vdW-DF2; 550 to 650 °C in optB88-vdW. That rate is an upper bound, and the pressure can be several powers of ten off, so any etching, onset or end of growth there is unsure. Up to 400 °C the film is etched as MoOCl3 in only some functionals (175 to 400 °C in RPBE), so that may be their error. Near or below the simulated amounts of Cl* and O*, DFT's layers rebuild the face or react, so their saturation is unsure, and a real face may go on reacting.", "rev-vdW-DF2": {"outcomes": {"50 to 300 °C": "no growth of MoSi2, with solid SiO2 favoured", "350 to 550 °C": "no growth of MoSi2, with solid SiO2 favoured", "575 °C": "self-limited growth, with solid SiO2 favoured", "600 °C": "self-limited growth, with solid SiO2 favoured; a dose converts or removes nearly all of the main solid within reach, so the amounts may depend on that assumed depth", "625 to 650 °C": "etching; a dose converts or removes nearly all of the main solid within reach, so the amounts may depend on that assumed depth"}, "°C": [100, 150, 200, 250, 300, 350, 400], "Mo in a cycle": [0, -0.0084, 0, 0, 0, 0, 0], "Si in a cycle": [-0.014, -0.017, 0, 0, 0.0078, 0, 0], "Mo from the precursor alone": [0, 0, -0.024, "etches all within reach", "etches all within reach", "etches all within reach", "etches all within reach"], "still_changing_in_the_last_cycle": "100 to 150 and 325 °C", "where_the_film_loses_almost_only_Si,_which_can't_last": "75 °C", "at_300_°C_where_the_cycles_give_no_growth": {"left_on_each_nm2": {"O*": 15, "MoI2*": 1.8, "MoI3*": 0.98, "H*": 0.17}, "most_limiting_step": "The face is still slowly filling with O, of which the doses remove less than they bring."}}, "r²SCAN+rVV10": {"outcomes": {"50 to 650 °C": "no growth of MoSi2, with solid SiO2 favoured"}, "°C": [100, 150, 200, 250, 300, 350, 400], "Mo in a cycle": [0, 0, 0, 0, -0.006, 0, 0], "Si in a cycle": [0, 0, 0, 0, 0.007, 0.015, 0], "Mo from the precursor alone": [0, 0, 0, 0, 0, 0, "etches all within reach"], "still_changing_in_the_last_cycle": "300 °C", "at_400_°C_where_the_cycles_give_no_growth": {"left_on_each_nm2": {"O*": 15, "SiO*": 5.7}}}, "optB88-vdW": {"outcomes": {"50 °C": "no growth of MoSi2, with solid MoCl2 favoured", "75 to 575 °C": "no growth of MoSi2, with solid SiO2 favoured", "600 °C": "self-limited growth, with solid SiO2 favoured", "625 °C": "self-limited growth, with solid SiO2 favoured; a dose converts or removes nearly all of the main solid within reach, so the amounts may depend on that assumed depth", "650 °C": "etching; a dose converts or removes nearly all of the main solid within reach, so the amounts may depend on that assumed depth"}, "°C": [100, 150, 200, 250, 300, 350, 400], "Mo in a cycle": [0, 0, -0.0095, 0, 0.014, 0, 0], "Si in a cycle": [0, 0, 0.0095, 0, 0, 0], "Mo from the precursor alone": [0, 0, 0, 0, "etches all within reach", "etches all within reach", "etches all within reach"], "still_changing_in_the_last_cycle": "300 °C", "where_the_film_loses_almost_only_Si,_which_can't_last": "50 °C", "at_400_°C_where_the_cycles_give_no_growth": {"left_on_each_nm2": {"O*": 15, "SiO*": 5.7}}}, "RPBE": {"outcomes": {"50 to 150 °C": "no growth of MoSi2, with solid SiO2 favoured", "175 to 275 °C": "etching, with solid SiO2 favoured", "300 °C": "etching, with solid SiO2 favoured; a dose converts or removes nearly all of the main solid within reach, so the amounts may depend on that assumed depth", "325 to 650 °C": "etching; a dose converts or removes nearly all of the main solid within reach, so the amounts may depend on that assumed depth"}, "°C": [100, 150, 200, 250, 300, 350, 400], "Mo in a cycle": [-0.0096, -0.066, -0.6, -1.3, -5.0, -5.0, -5.0], "Si in a cycle": [-0.019, -0.13, -1.2, -2.6, -10, -10, -10], "Mo from the precursor alone": [0, "etches all within reach", "etches all within reach", "etches all within reach", "etches all within reach", "etches all within reach", "etches all within reach"], "still_changing_in_the_last_cycle": "150 °C", "where_the_layer_swings_from_cycle_to_cycle_so_that_the_last_ones'_mean_is_given": "300 °C", "at_150_°C_where_the_cycles_give_no_growth": {"left_on_each_nm2": {"O*": 13, "SiCl3*": 3.2}}}, "rev-vdW-DF2, if every adsorbate crowds every other": {"50 to 550 °C": "no growth of MoSi2, with solid SiO2 favoured", "575 to 650 °C": "etching; a dose converts or removes nearly all of the main solid within reach, so the amounts may depend on that assumed depth"}, "rev-vdW-DF2, if a metal atom can join or leave the film with one halogen, as at a kink": {"50 to 550 °C": "no growth of MoSi2, with solid SiO2 favoured", "575 °C": "self-limited growth, with solid SiO2 favoured", "600 °C": "self-limited growth, with solid SiO2 favoured; a dose converts or removes nearly all of the main solid within reach, so the amounts may depend on that assumed depth", "625 to 650 °C": "etching; a dose converts or removes nearly all of the main solid within reach, so the amounts may depend on that assumed depth"}}, "one_simulated_cycle": {"about": "Cycle 100 of rev-vdW-DF2's simulation at 325 °C, on each nm². Only the largest amounts are given.", "doses": [{"dose": "MoOCl4", "gases_given_off_less_taken_up": {"HI(g)": 0.076, "H2(g)": 0.04, "I2(g)": 0.018, "MoOCl4(g)": -0.0077, "MoCl4(g)": 0.0076}, "left_after_its_purge": {"O*": 15, "I*": 2.0, "MoI2*": 0.93, "MoI3*": 0.59, "H*": 0.37, "SiO*": 0.29}, "change_in_solids": {"MoSi2(s)": -0.027}}, {"dose": "SiH2I2", "gases_given_off_less_taken_up": {"SiH2I2(g)": -0.59, "HI(g)": 0.53, "I2(g)": 0.36, "H2(g)": 0.22, "SiI2(g)": 0.022, "I(g)": 0.014}, "left_after_its_purge": {"O*": 15, "I*": 2.4, "MoI2*": 0.67, "MoI3*": 0.58, "H*": 0.56, "SiO*": 0.31}, "change_in_solids": {"MoSi2(s)": 0.28}}], "atoms_still_piling_up_in_each_cycle": {"Si": 0.066, "H": 0.036, "O": 0.0075}}, "simulated_window_up_to_400_°C": {"rev-vdW-DF2": "none", "r²SCAN+rVV10": "none", "optB88-vdW": "none", "RPBE": "none", "agreement": "No functional has one.", "rev-vdW-DF2, if every adsorbate crowds every other": "none", "rev-vdW-DF2, if a metal atom can join or leave the film with one halogen, as at a kink": "none", "self-limited growth, without the window's other conditions": {"rev-vdW-DF2": "325 °C", "r²SCAN+rVV10": "none", "optB88-vdW": "none", "RPBE": "none"}}}